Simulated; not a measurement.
{"series": "recombinative desorption, as the site's atoms change (reaction: H* + H* → H₂(g); crystal: Ge; face: (001)-2×1; cover of the other sites: H; site: the two atoms of one dimer)", "what_changes": "the site's atoms", "about": "These values are gathered from the members' own records, and the series may have further members that aren't given here. A pair of members is compared in the methods that have both. The methods disagree on it if two put it in opposite orders, each by more than any stated margin, and it's otherwise too close to tell if one is within that margin. Signs are counted likewise. A percentage is null where the mean size is within the margin. Agreement between methods doesn't show that they're right.", "quantities": [{"quantity": "the barrier from the lowest earlier minimum on the surface to the saddle, in eV", "methods_and_checks": ["Plane-wave PAW DFT on slabs in the DFT code, with no zero-point terms. A learned potential proposed the structures, r²SCAN+rVV10 converged them, and any other method is a single point on those. This sort of step missed our check against measurements. Against 6 measured barriers to the desorption of H₂ from Si, Ge and diamond, and of HCl and HBr from Ge, with zero-point terms added and the lowest of our mechanisms for each, r²SCAN+rVV10 was off by 0.33 eV on average (15% of their mean size), and too high in 4. On the same structures the error was 0.34 eV (15%) in HSE06-D3(BJ), 0.43 eV (19%) in rev-vdW-DF2, 0.49 eV (21%) in RPBE. Of 8 differences over 0.3 eV between those cases, r²SCAN+rVV10 had the right sign in 8, and was off by 0.63 eV (39%) on average. Most of the references rest on desorption peaks with an assumed prefactor, and are uncertain by about 15%. The largest misses, on diamond, are each for one mechanism. RPBE has no dispersion term, so can put a state that dispersion binds, as it does a large adsorbed molecule, far too high. The methods' agreement is therefore also counted without it. A value “on a cluster” is a hybrid's on the slab, corrected to the named method on a cluster that is cut from it, and so isn't independent of that hybrid's."], "members": [{"member": "at the two atoms of one dimer (Ge–H and Ge–H)", "r²SCAN+rVV10": 2.14, "HSE06-D3(BJ)": 2.2, "rev-vdW-DF2": 1.83, "RPBE": 1.91, "ωB97M-V on a cluster": 2.53}, {"member": "at the two atoms of one dimer (Ge–H and Si–H)", "note": "Its own record lists a doubt.", "r²SCAN+rVV10": 2.22, "HSE06-D3(BJ)": 2.22, "rev-vdW-DF2": 1.96, "RPBE": 2.0, "ωB97M-V on a cluster": 2.45}, {"member": "at the two atoms of one dimer (Ge–H and Sn–H)", "note": "Its own record lists a doubt.", "r²SCAN+rVV10": 1.81, "HSE06-D3(BJ)": 1.85, "rev-vdW-DF2": 1.54, "RPBE": 1.59, "ωB97M-V on a cluster": 2.08}], "agreement": {"margin": 0.03, "all methods but RPBE and ωB97M-V on a cluster": {"on_each_member's_sign": {"agree": 3, "disagree": 0}, "on_each_pair's_order": {"agree": 2, "disagree": 0, "too_close_to_tell": 1}}, "all methods": {"on_each_member's_sign": {"agree": 3, "disagree": 0}, "on_each_pair's_order": {"agree": 2, "disagree": 1}}, "HSE06-D3(BJ) against r²SCAN+rVV10": {"on_each_member's_sign": {"agree": 3, "disagree": 0}, "on_each_pair's_order": {"agree": 2, "disagree": 0, "too_close_to_tell": 1}, "mean_difference": 0.0333, "mean_absolute_difference_as_percent_of_the_mean_size": 1.6, "mean_absolute_difference_in_changes_between_members_as_percent_of_their_mean_size": 14.6}, "rev-vdW-DF2 against r²SCAN+rVV10": {"on_each_member's_sign": {"agree": 3, "disagree": 0}, "on_each_pair's_order": {"agree": 3, "disagree": 0}, "mean_difference": -0.28, "mean_absolute_difference_as_percent_of_the_mean_size": 13.6, "mean_absolute_difference_in_changes_between_members_as_percent_of_their_mean_size": 12.2}, "RPBE against r²SCAN+rVV10": {"on_each_member's_sign": {"agree": 3, "disagree": 0}, "on_each_pair's_order": {"agree": 3, "disagree": 0}, "mean_difference": -0.223, "mean_absolute_difference_as_percent_of_the_mean_size": 10.9, "mean_absolute_difference_in_changes_between_members_as_percent_of_their_mean_size": 2.4}, "ωB97M-V on a cluster against r²SCAN+rVV10": {"on_each_member's_sign": {"agree": 3, "disagree": 0}, "on_each_pair's_order": {"agree": 2, "disagree": 1}, "mean_difference": 0.297, "mean_absolute_difference_as_percent_of_the_mean_size": 14.4, "mean_absolute_difference_in_changes_between_members_as_percent_of_their_mean_size": 39.0}}}, {"quantity": "the largest rise on the whole way from the reactants to the products, any desorption included, in eV", "methods_and_checks": ["Plane-wave PAW DFT on slabs in the DFT code, with no zero-point terms. A learned potential proposed the structures, r²SCAN+rVV10 converged them, and any other method is a single point on those. This sort of step missed our check against measurements. Against 6 measured barriers to the desorption of H₂ from Si, Ge and diamond, and of HCl and HBr from Ge, with zero-point terms added and the lowest of our mechanisms for each, r²SCAN+rVV10 was off by 0.33 eV on average (15% of their mean size), and too high in 4. On the same structures the error was 0.34 eV (15%) in HSE06-D3(BJ), 0.43 eV (19%) in rev-vdW-DF2, 0.49 eV (21%) in RPBE. Of 8 differences over 0.3 eV between those cases, r²SCAN+rVV10 had the right sign in 8, and was off by 0.63 eV (39%) on average. Most of the references rest on desorption peaks with an assumed prefactor, and are uncertain by about 15%. The largest misses, on diamond, are each for one mechanism. RPBE has no dispersion term, so can put a state that dispersion binds, as it does a large adsorbed molecule, far too high. The methods' agreement is therefore also counted without it. A value “on a cluster” is a hybrid's on the slab, corrected to the named method on a cluster that is cut from it, and so isn't independent of that hybrid's."], "members": [{"member": "at the two atoms of one dimer (Ge–H and Ge–H)", "r²SCAN+rVV10": 2.14, "HSE06-D3(BJ)": 2.2, "rev-vdW-DF2": 1.83, "RPBE": 1.91, "ωB97M-V on a cluster": 2.53}, {"member": "at the two atoms of one dimer (Ge–H and Si–H)", "note": "Its own record lists a doubt.", "r²SCAN+rVV10": 2.22, "HSE06-D3(BJ)": 2.22, "rev-vdW-DF2": 1.96, "RPBE": 2.0, "ωB97M-V on a cluster": 2.45}, {"member": "at the two atoms of one dimer (Ge–H and Sn–H)", "note": "Its own record lists a doubt.", "r²SCAN+rVV10": 1.81, "HSE06-D3(BJ)": 1.85, "rev-vdW-DF2": 1.54, "RPBE": 1.59, "ωB97M-V on a cluster": 2.08}], "agreement": {"margin": 0.03, "all methods but RPBE and ωB97M-V on a cluster": {"on_each_member's_sign": {"agree": 3, "disagree": 0}, "on_each_pair's_order": {"agree": 2, "disagree": 0, "too_close_to_tell": 1}}, "all methods": {"on_each_member's_sign": {"agree": 3, "disagree": 0}, "on_each_pair's_order": {"agree": 2, "disagree": 1}}, "HSE06-D3(BJ) against r²SCAN+rVV10": {"on_each_member's_sign": {"agree": 3, "disagree": 0}, "on_each_pair's_order": {"agree": 2, "disagree": 0, "too_close_to_tell": 1}, "mean_difference": 0.0333, "mean_absolute_difference_as_percent_of_the_mean_size": 1.6, "mean_absolute_difference_in_changes_between_members_as_percent_of_their_mean_size": 14.6}, "rev-vdW-DF2 against r²SCAN+rVV10": {"on_each_member's_sign": {"agree": 3, "disagree": 0}, "on_each_pair's_order": {"agree": 3, "disagree": 0}, "mean_difference": -0.28, "mean_absolute_difference_as_percent_of_the_mean_size": 13.6, "mean_absolute_difference_in_changes_between_members_as_percent_of_their_mean_size": 12.2}, "RPBE against r²SCAN+rVV10": {"on_each_member's_sign": {"agree": 3, "disagree": 0}, "on_each_pair's_order": {"agree": 3, "disagree": 0}, "mean_difference": -0.223, "mean_absolute_difference_as_percent_of_the_mean_size": 10.9, "mean_absolute_difference_in_changes_between_members_as_percent_of_their_mean_size": 2.4}, "ωB97M-V on a cluster against r²SCAN+rVV10": {"on_each_member's_sign": {"agree": 3, "disagree": 0}, "on_each_pair's_order": {"agree": 2, "disagree": 1}, "mean_difference": 0.297, "mean_absolute_difference_as_percent_of_the_mean_size": 14.4, "mean_absolute_difference_in_changes_between_members_as_percent_of_their_mean_size": 39.0}}}, {"quantity": "the reaction energy, in eV", "methods_and_checks": ["Plane-wave PAW DFT on slabs in the DFT code, with no zero-point terms. A learned potential proposed the structures, r²SCAN+rVV10 converged them, and any other method is a single point on those. This sort of step missed our check against measurements. Against 6 measured barriers to the desorption of H₂ from Si, Ge and diamond, and of HCl and HBr from Ge, with zero-point terms added and the lowest of our mechanisms for each, r²SCAN+rVV10 was off by 0.33 eV on average (15% of their mean size), and too high in 4. On the same structures the error was 0.34 eV (15%) in HSE06-D3(BJ), 0.43 eV (19%) in rev-vdW-DF2, 0.49 eV (21%) in RPBE. Of 8 differences over 0.3 eV between those cases, r²SCAN+rVV10 had the right sign in 8, and was off by 0.63 eV (39%) on average. Most of the references rest on desorption peaks with an assumed prefactor, and are uncertain by about 15%. The largest misses, on diamond, are each for one mechanism. RPBE has no dispersion term, so can put a state that dispersion binds, as it does a large adsorbed molecule, far too high. The methods' agreement is therefore also counted without it. A value “on a cluster” is a hybrid's on the slab, corrected to the named method on a cluster that is cut from it, and so isn't independent of that hybrid's."], "members": [{"member": "at the two atoms of one dimer (Ge–H and Ge–H)", "r²SCAN+rVV10": 1.41, "HSE06-D3(BJ)": 1.4, "rev-vdW-DF2": 0.97, "RPBE": 0.86, "ωB97M-V on a cluster": 1.51}, {"member": "at the two atoms of one dimer (Ge–H and Si–H)", "note": "Its own record lists a doubt.", "r²SCAN+rVV10": 1.75, "HSE06-D3(BJ)": 1.74, "rev-vdW-DF2": 1.36, "RPBE": 1.25, "ωB97M-V on a cluster": 1.85}, {"member": "at the two atoms of one dimer (Ge–H and Sn–H)", "note": "Its own record lists a doubt.", "r²SCAN+rVV10": 1.03, "HSE06-D3(BJ)": 1.04, "rev-vdW-DF2": 0.6, "RPBE": 0.49, "ωB97M-V on a cluster": 1.17}], "agreement": {"margin": 0.03, "all methods but RPBE and ωB97M-V on a cluster": {"on_each_member's_sign": {"agree": 3, "disagree": 0}, "on_each_pair's_order": {"agree": 3, "disagree": 0}}, "all methods": {"on_each_member's_sign": {"agree": 3, "disagree": 0}, "on_each_pair's_order": {"agree": 3, "disagree": 0}}, "HSE06-D3(BJ) against r²SCAN+rVV10": {"on_each_member's_sign": {"agree": 3, "disagree": 0}, "on_each_pair's_order": {"agree": 3, "disagree": 0}, "mean_difference": -0.00333, "mean_absolute_difference_as_percent_of_the_mean_size": 0.7, "mean_absolute_difference_in_changes_between_members_as_percent_of_their_mean_size": 2.8}, "rev-vdW-DF2 against r²SCAN+rVV10": {"on_each_member's_sign": {"agree": 3, "disagree": 0}, "on_each_pair's_order": {"agree": 3, "disagree": 0}, "mean_difference": -0.42, "mean_absolute_difference_as_percent_of_the_mean_size": 30.1, "mean_absolute_difference_in_changes_between_members_as_percent_of_their_mean_size": 6.9}, "RPBE against r²SCAN+rVV10": {"on_each_member's_sign": {"agree": 3, "disagree": 0}, "on_each_pair's_order": {"agree": 3, "disagree": 0}, "mean_difference": -0.53, "mean_absolute_difference_as_percent_of_the_mean_size": 37.9, "mean_absolute_difference_in_changes_between_members_as_percent_of_their_mean_size": 6.9}, "ωB97M-V on a cluster against r²SCAN+rVV10": {"on_each_member's_sign": {"agree": 3, "disagree": 0}, "on_each_pair's_order": {"agree": 3, "disagree": 0}, "mean_difference": 0.113, "mean_absolute_difference_as_percent_of_the_mean_size": 8.1, "mean_absolute_difference_in_changes_between_members_as_percent_of_their_mean_size": 5.6}}}]}